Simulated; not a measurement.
{"formula": "Ti4Ru3Al", "space_group": "Pmmm", "property": "Bader charges", "method": {"name": "r²SCAN, with Bader's analysis of the density", "program": "our DFT code", "known_error": "In our tests on over 100 crystals, our DFT code's and VASP's mean charges of an element differed by 0.01 e in the median, and by about 0.3 e at most, in perchlorates, where our DFT code's match a calculation with all the electrons."}, "notes": ["Sites are numbered by element in the order of the structure's list, and are given only where an element's atoms differ by 0.05 e or more.", "A Bader charge is not an oxidation state: in a salt it's usually smaller, and in an alloy it also counts how the atoms share the space.", "Our own script averages the atoms' charges, and gives any maximum of the density on a bond between two like atoms of a non-metal or metalloid to those atoms.", "Electrons between the atoms, as in an electride, count as an atom's unless the density has a maximum there."], "values": {"mean_charges_e": {"Ti": 1.33, "Ru": -1.67, "Al": -0.33}, "charges_of_unlike_sites_e": {"Ti1": 1.44, "Ti2": 1.21, "Ti3": 1.34, "Ru1": -1.5, "Ru2": -1.75}, "mean_basin_volumes_Å3": {"Ti": 9.8, "Ru": 21.0, "Al": 15.7}}, "structure": {"cell": {"a": 3.111, "b": 4.358, "c": 8.692}, "sites": [["Ti", "1a", 0, 0, 0], ["Ti", "1c", 0, 0, 0.5], ["Ti", "2r", 0, 0.5, 0.2408], ["Ru", "1f", 0.5, 0.5, 0], ["Ru", "2s", 0.5, 0, 0.2535], ["Al", "1h", 0.5, 0.5, 0.5]], "relaxed_in": "r²SCAN", "starting_structure": "a calculated one from the Alexandria database"}, "ground_state": {"method": "r²SCAN", "program": "our DFT code", "energy_above_hull_meV_per_atom": 41, "magnetic_order": "none"}, "run_times": {"this_property": ["Our DFT code, r²SCAN single point with Bader charges (8 atoms, 704 k-points): 34 s on 4 vCPUs (AMD EPYC)."]}}